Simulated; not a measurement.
{"formula": "NbOCl3", "space_group": "P-42_1m", "property": "spin–orbit splittings at the band edges", "method": {"name": "r²SCAN with spin–orbit coupling", "program": "dft", "known_error": "In our tests on 11 semiconductors with no atom heavier than tellurium, r²SCAN's split-off energies were typically 5% under the measured ones (in Carrier and Wei, arXiv:cond-mat/0403409), while its gaps are usually too narrow, and its spin splittings have had only one test against measurement (Sakano et al., arXiv:1205.3005)."}, "notes": ["The bands, and so the gap, were made self-consistent with spin–orbit coupling, with no atom moved.", "Coordinates of k are in the reciprocal axes of the conventional cell.", "The remaining notes are on the crystal's structure and ground state.", "The gap of a halide in r²SCAN+rVV10 is typically 25 to 35% too narrow, by our tests."], "structure": {"cell": {"a": 10.84, "c": 3.879}, "sites": [["Nb", "4e", 0.1276, 0.6276, 0.2025], ["O", "4e", 0.1154, 0.6154, 0.746], ["Cl", "4e", 0.3939, 0.8939, 0.7393], ["Cl", "8f", 0.107, 0.8363, 0.2532]], "relaxed_in": "r²SCAN+rVV10", "starting_structure": "a measured one from the Crystallography Open Database"}, "values": {"r²SCAN_gap_without_the_coupling_eV": 3.17, "r²SCAN_gap_with_the_coupling_eV": 3.15, "valence_top_at": "near k = (0.46, 0.46, 0.27)", "conduction_bottom_at": "near k = (0.25, 0, 0.12)", "valence_spin_splitting_meV": 3, "conduction_spin_splitting_meV": 16}, "ground_state": {"method": "r²SCAN+rVV10", "program": "dft", "energy_above_hull_meV_per_atom": 0, "magnetic_order": "none"}, "notes_on_the_results": {"notes": ["Without the coupling, neither edge is a threefold level that lies clear of the other bands, so no split-off energy is given.", "Spins at the valence edge: the next level's spin isn't opposed to the edge's. The edge and the nearest level with an opposed spin lie 2.9 meV apart. The edge is a valley away from the k-points at which time reversal makes them meet, so it has no linear coefficient.", "Spins at the conduction edge: the band's two branches lie 16 meV apart. The edge is a valley away from the k-points at which time reversal makes them meet, so it has no linear coefficient. Of such points the band comes nearest to the edge at Γ, 8.9 meV higher, near which its branches part by 2αk, with α of 0.09 eV Å across [0 0 1] and next to nothing along it."]}, "run_times": {"this_property": ["r²SCAN single point, 2 runs (20 atoms): 19 s (24 k-points) and 24 s (80 k-points) on 4 vCPUs (AMD EPYC).", "r²SCAN single point with band energies, 3 runs (20 atoms, 24 k-points): from 12 s (bands at 35 k-points) to 12 s (bands at 26 k-points) on 16 vCPUs (AMD EPYC), summing to 36 s.", "r²SCAN single point with band energies (20 atoms, 24 k-points, bands at 15 k-points): 22 s on 4 vCPUs (AMD EPYC).", "r²SCAN+SOC single point with band energies (20 atoms, 24 k-points, with a search for the band edges over many further k-points): 83 s on 16 vCPUs (AMD EPYC).", "Together these used 36 vCPU-minutes."]}}